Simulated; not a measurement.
{"formula": "Ta2O5", "space_group": "C2/c", "property": "a dopant's or impurity's charge states, levels and formation energy", "of": {"defect": "interstitial Cr"}, "series": ["Guests between the atoms in Ta2O5 (C2/c)", "Cr between the atoms in different crystals"], "results": {"r²SCAN": {"method": {"name": "r²SCAN supercell at one k-point, searched from several starting structures in PBEsol, corrected for its size, and set against HSE06's band edges", "program": "VASP 6.6.1 for the supercells and the alignment of the band edges, and our DFT code for the host's permittivities, gap in HSE06 and competing phases, with our own scripts for the search, the relaxations and the size correction", "known_error": "As it's run here, against 10 measured levels of interstitials (all in Si or Ge), this method was 0.08 eV off on average, or 7% of the gap (18% at worst), where guessing mid-gap is 27% off. Any that it didn't find in the gap (2) count as at its edge. That passed our mark. The tests of the method as it's run here weren't blind: the calculation, and our rules for which values count, were refined after results on those cases had been seen, though nothing was fitted to them. Formation energies were checked only for 8 interstitial 3d metals in Si, and were 0.43 eV (16%) from measured ones on average, and mostly too low.", "formation_energies": "They are VASP's, all lowered by 0.07 eV, which is our DFT code's difference from it on single points at a charge of +3, each with its own elements. That is because VASP's PAW files here are lighter. At a charge of 0 the shifted energy still lies about 0.14 eV below our DFT code's."}, "values": {"host_band_gap_in_HSE06_eV": 4.74, "stable_charges": [6, 5, 4, 3, 2, 1, 0], "further_charges_may_be_stable": true, "transition_levels": [{"charges": "+6/+5", "above_valence_band_eV": 0.62, "below_conduction_band_eV": 4.12}, {"charges": "+5/+4", "above_valence_band_eV": 1.06, "below_conduction_band_eV": 3.68}, {"charges": "+4/+3", "above_valence_band_eV": 1.5, "below_conduction_band_eV": 3.24}, {"charges": "+3/+2", "above_valence_band_eV": 3.99, "below_conduction_band_eV": 0.75}, {"charges": "+2/+1", "above_valence_band_eV": 4.08, "below_conduction_band_eV": 0.66}, {"charges": "+1/0", "above_valence_band_eV": 4.25, "below_conduction_band_eV": 0.49}], "formation_energy_with_fermi_level_at_valence_band_top_eV": {"+6": -13.93, "+5": -13.31, "+4": -12.25, "+3": -10.75, "+2": -6.77, "+1": -2.69, "0": 1.56}, "formation_energy_with_fermi_level_in_mid_gap_eV": -3.64, "growth_for_these_energies": {"favours_the_defect": "most", "chemical_potentials_from_elements_at_0_K_eV": {"Cr": 0.0}, "in_equilibrium_with": ["elemental Cr"]}, "unpaired_electrons": {"+6": 0, "+5": 1, "+4": 2, "+3": 3, "+2": 2, "+1": 1, "0": 0}, "capture_of_a_carrier": {"charge_before": 4, "captures": "electron", "zero_phonon_line_eV": 3.24, "relaxation_energy_eV": 1.08, "mean_phonon_energy_meV": 73, "huang_rhys_factor": 14.8, "classical_barrier_to_nonradiative_capture_eV": 1.08, "emission_peak_if_radiative_eV": 2.16, "emission_width_at_300_K_eV": 0.7}}, "bader_charges": {"method": "Bader's partition of r²SCAN's density in our DFT code, on VASP's structures and spins, in units of e. They are usually much smaller than formal charges.", "by_the_cell's_charge": {"+6": {"guest": 2.27, "nearest_neighbours": [{"element": "O", "count": 4, "mean_charge": -0.98, "in_the_perfect_crystal": -1.16}]}, "+5": {"guest": 2.19, "nearest_neighbours": [{"element": "O", "count": 5, "mean_charge": -1.1, "in_the_perfect_crystal": -1.17}]}, "+4": {"guest": 2.06, "nearest_neighbours": [{"element": "O", "count": 6, "mean_charge": -1.19, "in_the_perfect_crystal": -1.19}]}, "+3": {"guest": 1.85, "nearest_neighbours": [{"element": "O", "count": 6, "mean_charge": -1.24, "in_the_perfect_crystal": -1.19}]}, "+2": {"guest": 1.68, "nearest_neighbours": [{"element": "O", "count": 6, "mean_charge": -1.25, "in_the_perfect_crystal": -1.19}]}, "+1": {"guest": 1.5, "nearest_neighbours": [{"element": "O", "count": 6, "mean_charge": -1.25, "in_the_perfect_crystal": -1.19}]}, "0": {"guest": 1.24, "nearest_neighbours": [{"element": "O", "count": 6, "mean_charge": -1.25, "in_the_perfect_crystal": -1.19}]}}}, "second_code": {"method": "Our DFT code repeated the stable states in r²SCAN as single points on VASP's structures and spins, with its own PAW files and its own energies of the elements. It then searched each for a lower electronic state, with the spin free and the atoms held. The structures, the band edges, any change in a larger supercell and any hydrogen-like estimate are taken from the first calculation, so those aren't checked.", "levels_above_valence_band": {"(+6/+5)": {"VASP_eV": 0.62, "dft_eV": 0.65, "difference_as_percent_of_the_gap": 0.7}, "(+5/+4)": {"VASP_eV": 1.06, "dft_eV": 1.09, "difference_as_percent_of_the_gap": 0.5}, "(+4/+3)": {"VASP_eV": 1.5, "dft_eV": 1.51, "difference_as_percent_of_the_gap": 0.2}, "(+3/+2)": {"VASP_eV": 3.99, "dft_eV": 4.03, "difference_as_percent_of_the_gap": 0.9}, "(+2/+1)": {"VASP_eV": 4.08, "dft_eV": 4.12, "difference_as_percent_of_the_gap": 0.9}, "(+1/0)": {"VASP_eV": 4.25, "dft_eV": 4.3, "difference_as_percent_of_the_gap": 1.1}}, "formation_energy_from_the_elements_in_mid_gap": {"VASP_eV": -3.57, "dft_eV": -3.64, "difference_as_percent": -2.0}, "search_by_charge": {"+6": "It found no state more than 0.05 eV lower.", "+5": "It found no state more than 0.05 eV lower.", "+4": "It found no state more than 0.05 eV lower.", "+3": "It found no state more than 0.05 eV lower.", "+2": "It found no state more than 0.05 eV lower.", "+1": "It found no state more than 0.05 eV lower.", "0": "It found no state more than 0.05 eV lower."}}, "g0w0": {"method": "Our DFT code ran G₀W₀ from r²SCAN, without spin–orbit coupling, on the host's own cell, with a k-mesh of 3×3×3, and on the defect's closed shells, with the supercell's 70 sites and one k-point. A closed shell's quasiparticle gives the level with the atoms held, and our own code corrects that for the cell's size, taking its charge as a point. VASP's energy of the relaxation that follows is added where an electron leaves, and subtracted where one arrives. A level that takes several electrons at once is the mean of its steps. These levels weren't converged in the cell's size or checked against measurements, and a d or f level can depend strongly on the functional from which G₀W₀ starts.", "host's_gap_eV": 4.9, "levels": {"(+6/+5)": {"r²SCAN's_level_as_percent_of_HSE06's_gap": 13, "G₀W₀'s_level_above_its_valence_band_eV": 0.45, "as_percent_of_its_gap": 9, "steps": [{"from_charge": 6, "to_charge": 5, "G₀W₀'s_level_with_the_atoms_held_eV": 1.32, "r²SCAN's_relaxation_energy_eV": 0.87, "doubt": "Relaxed from its copy nearest the initial structure, the final state lies 0.07 eV higher in this supercell, so the relaxation energy is unsure by at least that difference."}]}, "(+1/0)": {"r²SCAN's_level_as_percent_of_HSE06's_gap": 90, "G₀W₀'s_level_above_its_valence_band_eV": 4.12, "as_percent_of_its_gap": 84, "steps": [{"from_charge": 0, "to_charge": 1, "G₀W₀'s_level_with_the_atoms_held_eV": 3.36, "r²SCAN's_relaxation_energy_eV": 0.76}]}}}}, "HSE06": {"method": {"name": "HSE06 supercell at one k-point, with the atoms relaxed from where r²SCAN left them after a search in PBEsol, and also from where the other hybrid did, and corrected for its size", "program": "Our DFT code, after the semilocal runs in VASP 6.6.1, with our own scripts for the search, the relaxations and the size correction", "known_error": "As it's run here, against 9 measured levels of interstitials (all in Si or Ge), this method was 0.13 eV off on average, or 12% of the gap (28% at worst), where guessing mid-gap is 26% off. Any that it didn't find in the gap (2) count as at its edge. That missed our pass mark, since it lacked over a fifth of the levels. It gave no value for 1 more. The tests of the method as it's run here weren't blind: the calculation, and our rules for which values count, were refined after results on those cases had been seen, though nothing was fitted to them."}, "values": {"host_band_gap_eV": 4.75, "stable_charges": [6, 5, 4, 3, 2, 0], "further_charges_may_be_stable": true, "transition_levels": [{"charges": "+6/+5", "above_valence_band_eV": 0.03, "below_conduction_band_eV": 4.72}, {"charges": "+5/+4", "above_valence_band_eV": 0.6, "below_conduction_band_eV": 4.15}, {"charges": "+4/+3", "above_valence_band_eV": 1.17, "below_conduction_band_eV": 3.58}, {"charges": "+3/+2", "above_valence_band_eV": 4.22, "below_conduction_band_eV": 0.53}, {"charges": "+2/0", "above_valence_band_eV": 4.32, "below_conduction_band_eV": 0.43}], "capture_of_a_carrier": {"charge_before": 4, "captures": "electron", "zero_phonon_line_eV": 3.58, "relaxation_energy_eV": 1.23, "mean_phonon_energy_meV": 79, "huang_rhys_factor": 15.7, "classical_barrier_to_nonradiative_capture_eV": 1.12, "emission_peak_if_radiative_eV": 2.35, "emission_width_at_300_K_eV": 0.77}}}, "DD-RSH-CAM": {"method": {"name": "DD-RSH-CAM supercell at one k-point, with the atoms relaxed from where r²SCAN left them after a search in PBEsol, and also from where the other hybrid did, and corrected for its size", "program": "Our DFT code, after the semilocal runs in VASP 6.6.1, with our own scripts for the search, the relaxations and the size correction", "known_error": "As it's run here, against 9 measured levels of interstitials (all in Si or Ge), this method was 0.23 eV off on average, or 20% of the gap (54% at worst), and mostly too high, where guessing mid-gap is 26% off. Any that it didn't find in the gap (2) count as at its edge. That missed our pass mark, since it lacked over a fifth of the levels. It gave no value for 1 more. The tests of the method as it's run here weren't blind: the calculation, and our rules for which values count, were refined after results on those cases had been seen, though nothing was fitted to them."}, "values": {"host_band_gap_eV": 5.64, "stable_charges": [5, 4, 3, 0], "further_charges_may_be_stable": true, "transition_levels": [{"charges": "+5/+4", "above_valence_band_eV": 0.92, "below_conduction_band_eV": 4.72}, {"charges": "+4/+3", "above_valence_band_eV": 1.1, "below_conduction_band_eV": 4.55}, {"charges": "+3/0", "above_valence_band_eV": 4.91, "below_conduction_band_eV": 0.73}], "capture_of_a_carrier": {"charge_before": 4, "captures": "electron", "zero_phonon_line_eV": 4.55, "relaxation_energy_eV": 1.38, "mean_phonon_energy_meV": 83, "huang_rhys_factor": 16.6, "classical_barrier_to_nonradiative_capture_eV": 1.81, "emission_peak_if_radiative_eV": 3.16, "emission_width_at_300_K_eV": 0.83}}}}, "agreement": "The functionals r²SCAN, HSE06 and DD-RSH-CAM agree that this defect can turn positive (a donor level), but not on its charges: in r²SCAN it is stable at a charge of +6, +5, +4, +3, +2, +1 and 0; in HSE06 at +6, +5, +4, +3, +2 and 0; in DD-RSH-CAM at +5, +4, +3 and 0. A level counts here however deep it is, and needn't dope the crystal. Further charges may be stable in each. Of the levels that can be compared, (+4/+3) differs most: r²SCAN, HSE06 and DD-RSH-CAM put it 32%, 25% and 20% of the way up their gaps, and differ by 12% of the gap. These results aren't independent: the hybrids start from r²SCAN's structures and spins, or from each other's, and try no other charge, and r²SCAN takes HSE06's band edges. At a charge of 0 their spins differ, with a net moment of 0 μB in r²SCAN, 2 μB in HSE06 and 2 μB in DD-RSH-CAM.", "formation_energy_from_the_elements_in_mid_gap": {"about": "The guest comes from its element at 0 K, and any atom that it replaces returns to its own, so no compound limits their chemical potentials. The Fermi level is in the middle of HSE06's gap, and each method has its own lowest charge there. The elements have r²SCAN's structures and magnetic orders in each method, but for weak moments and moves worth under 0.05 eV, and any change that r²SCAN found in a larger supercell is added in each. Unless it's noted otherwise, the r²SCAN and rev-vdW-DF2 values are VASP's, shifted by our DFT code's difference from it on single points in r²SCAN. The HSE06 value comes from the same code and supercells as its levels, with no dispersion forces. The rev-vdW-DF2 value comes from single points in VASP on r²SCAN's structures and spins, at each charge within 0.5 eV of the lowest in r²SCAN. HSE06's and rev-vdW-DF2's formation energies haven't been checked against measurements. HSE06's value rests on elemental Cr, and a hybrid is poorly suited to a magnetic metal.", "r²SCAN": {"program": "VASP, shifted towards our DFT code", "charge": 3, "energy_eV": -3.64}, "HSE06": {"program": "our DFT code", "charge": 3, "energy_eV": -3.88, "by_charge_with_fermi_level_at_valence_band_top_eV": {"+6": -12.8, "+5": -12.77, "+4": -12.17, "+3": -11.0, "+2": -6.79, "0": 1.84}}, "rev-vdW-DF2": {"program": "VASP, shifted towards our DFT code", "charge": 3, "energy_eV": -2.82}, "agreement": {"on_the_sign": "they agree", "spread_eV": 1.06, "spread_as_percent_of_the_mean_size": 31}}, "explaining_quantities": {"about": "These are for the first supercell, and the charges that came out stable, except those whose energy is only an estimate. Each functional relaxes from the last one's structure, and stops once it's predicted to gain under 8 meV more (16 in r²SCAN, after its first step), so distances may be a few hundredths of an Å off its own minimum, or still the last one's. One k-point can split bonds that should be equal, by as much as 6% for a soft centre in a narrow gap, and so a splitting of that size doesn't show a real distortion. A guest's move off its site may be false too. Orbitals are Kohn–Sham ones at the supercell's one k-point, which misses the band edges, and count from that functional's own valence-band top with no correction for the cell's charge, so they aren't transition levels. The nearest atoms needn't all be bonded.", "host_band_edges_on_r²SCAN's_structure_with_the_mean_potentials_aligned": {"r²SCAN": {"valence_band_top_eV": 0.0, "conduction_band_bottom_eV": 3.63}, "HSE06": {"valence_band_top_eV": -0.72, "conduction_band_bottom_eV": 4.02}}, "host_static_permittivity_in_r²SCAN_principal_values": [20.1, 29.1, 47.3], "r²SCAN": {"moments_and_shares": "within VASP's atomic spheres", "by_charge": {"+6": {"nearest_atoms_Å": {"O": [1.66, 1.7, 1.78, 1.82, 2.08]}, "largest_move_of_a_host_atom_Å": 0.37, "the_cell's_moment_μB": 0, "highest_filled_orbital": {"eV": -0.16, "percent_on_the_guest": 0}, "lowest_empty_orbital": {"eV": 0.96, "percent_on_the_guest": 69}}, "+5": {"nearest_atoms_Å": {"O": [1.68, 1.77, 1.82, 1.92, 1.99]}, "largest_move_of_a_host_atom_Å": 0.34, "the_cell's_moment_μB": 1, "moment_on_the_guest_μB": 1.11, "highest_filled_orbital": {"eV": 0.12, "percent_on_the_guest": 56}, "lowest_empty_orbital": {"eV": 1.13, "percent_on_the_guest": 65}}, "+4": {"nearest_atoms_Å": {"O": [1.77, 1.83, 1.91, 1.92, 1.98, 2.13]}, "largest_move_of_a_host_atom_Å": 0.26, "the_cell's_moment_μB": 2, "moment_on_the_guest_μB": 1.86, "highest_filled_orbital": {"eV": 0.45, "percent_on_the_guest": 60}, "lowest_empty_orbital": {"eV": 1.47, "percent_on_the_guest": 70}}, "+3": {"nearest_atoms_Å": {"O": [1.93, 1.94, 1.94, 1.95, 2.0, 2.05]}, "largest_move_of_a_host_atom_Å": 0.24, "the_cell's_moment_μB": 3, "moment_on_the_guest_μB": 2.56, "highest_filled_orbital": {"eV": 0.93, "percent_on_the_guest": 72}, "lowest_empty_orbital": {"eV": 3.61, "percent_on_the_guest": 11}}, "+2": {"nearest_atoms_Å": {"O": [1.96, 1.97, 1.97, 1.99, 2.03, 2.07]}, "largest_move_of_a_host_atom_Å": 0.2, "the_cell's_moment_μB": 2, "moment_on_the_guest_μB": 2.14, "highest_filled_orbital": {"eV": 3.02, "percent_on_the_guest": 35}, "lowest_empty_orbital": {"eV": 3.64, "percent_on_the_guest": 12}}, "+1": {"nearest_atoms_Å": {"O": [1.96, 2.0, 2.02, 2.03, 2.04, 2.07]}, "largest_move_of_a_host_atom_Å": 0.21, "the_cell's_moment_μB": 1, "moment_on_the_guest_μB": 1.6, "highest_filled_orbital": {"eV": 3.06, "percent_on_the_guest": 37}, "lowest_empty_orbital": {"eV": 3.69, "percent_on_the_guest": 4}}, "0": {"nearest_atoms_Å": {"O": [1.97, 2.03, 2.04, 2.08, 2.08, 2.09]}, "largest_move_of_a_host_atom_Å": 0.2, "the_cell's_moment_μB": 0, "highest_filled_orbital": {"eV": 2.8, "percent_on_the_guest": 62}, "lowest_empty_orbital": {"eV": 3.72, "percent_on_the_guest": 2}}}}, "HSE06": {"moments_and_shares": "Hirshfeld's and Voronoi's, in our DFT code", "by_charge": {"+6": {"nearest_atoms_Å": {"O": [1.62, 1.66, 1.74, 1.81]}, "largest_move_of_a_host_atom_Å": 0.43, "the_cell's_moment_μB": 0, "highest_filled_orbital": {"eV": -0.16, "percent_on_the_guest": 0}, "lowest_empty_orbital": {"eV": 2.19, "percent_on_the_guest": 62}}, "+5": {"nearest_atoms_Å": {"O": [1.65, 1.76, 1.79, 1.92, 1.97]}, "largest_move_of_a_host_atom_Å": 0.38, "the_cell's_moment_μB": 1, "moment_on_the_guest_μB": 1.09, "highest_filled_orbital": {"eV": -0.18, "percent_on_the_guest": 1}, "lowest_empty_orbital": {"eV": 2.4, "percent_on_the_guest": 59}}, "+4": {"nearest_atoms_Å": {"O": [1.76, 1.81, 1.91, 1.93, 1.96, 2.12]}, "largest_move_of_a_host_atom_Å": 0.28, "the_cell's_moment_μB": 2, "moment_on_the_guest_μB": 1.9, "highest_filled_orbital": {"eV": -0.04, "percent_on_the_guest": 22}, "lowest_empty_orbital": {"eV": 2.88, "percent_on_the_guest": 64}}, "+3": {"nearest_atoms_Å": {"O": [1.93, 1.95, 1.96, 1.97, 1.99, 2.04]}, "largest_move_of_a_host_atom_Å": 0.25, "the_cell's_moment_μB": 3, "moment_on_the_guest_μB": 2.68, "highest_filled_orbital": {"eV": 0.3, "percent_on_the_guest": 52}, "lowest_empty_orbital": {"eV": 4.78, "percent_on_the_guest": 6}}, "+2": {"nearest_atoms_Å": {"O": [1.95, 1.99, 1.99, 2.02, 2.02, 2.07]}, "largest_move_of_a_host_atom_Å": 0.19, "the_cell's_moment_μB": 2, "moment_on_the_guest_μB": 2.16, "highest_filled_orbital": {"eV": 3.42, "percent_on_the_guest": 39}, "lowest_empty_orbital": {"eV": 4.8, "percent_on_the_guest": 5}}, "0": {"nearest_atoms_Å": {"O": [1.96, 2.02, 2.03, 2.09, 2.14]}, "largest_move_of_a_host_atom_Å": 0.14, "the_cell's_moment_μB": 2, "moment_on_the_guest_μB": 3.21, "highest_filled_orbital": {"eV": 4.02, "percent_on_the_guest": 6}, "lowest_empty_orbital": {"eV": 4.83, "percent_on_the_guest": 1}}}}, "DD-RSH-CAM": {"moments_and_shares": "Hirshfeld's and Voronoi's, in our DFT code", "by_charge": {"+5": {"nearest_atoms_Å": {"O": [1.73, 1.8, 1.9, 1.9, 1.94, 2.12]}, "largest_move_of_a_host_atom_Å": 0.3, "the_cell's_moment_μB": 1, "moment_on_the_guest_μB": 1.97, "highest_filled_orbital": {"eV": -0.18, "percent_on_the_guest": 0}, "lowest_empty_orbital": {"eV": 3.4, "percent_on_the_guest": 5}}, "+4": {"nearest_atoms_Å": {"O": [1.75, 1.79, 1.91, 1.93, 1.93, 2.1]}, "largest_move_of_a_host_atom_Å": 0.32, "the_cell's_moment_μB": 2, "moment_on_the_guest_μB": 1.97, "highest_filled_orbital": {"eV": -0.17, "percent_on_the_guest": 1}, "lowest_empty_orbital": {"eV": 3.98, "percent_on_the_guest": 65}}, "+3": {"nearest_atoms_Å": {"O": [1.92, 1.95, 1.95, 1.97, 1.97, 2.03]}, "largest_move_of_a_host_atom_Å": 0.26, "the_cell's_moment_μB": 3, "moment_on_the_guest_μB": 2.74, "highest_filled_orbital": {"eV": -0.16, "percent_on_the_guest": 5}, "lowest_empty_orbital": {"eV": 5.72, "percent_on_the_guest": 2}}, "0": {"nearest_atoms_Å": {"O": [1.97, 2.01, 2.02, 2.1, 2.14]}, "largest_move_of_a_host_atom_Å": 0.15, "the_cell's_moment_μB": 2, "moment_on_the_guest_μB": 3.42, "highest_filled_orbital": {"eV": 4.26, "percent_on_the_guest": 3}, "lowest_empty_orbital": {"eV": 5.75, "percent_on_the_guest": 0}}}}}, "structure": {"host": {"relaxed_in": "r²SCAN", "relaxed_by": "our DFT code", "cell": {"a": 12.823, "b": 4.867, "c": 5.535, "beta": 103.8}, "sites": [["Ta", "8f", 0.1403, 0.2463, 0.2657], ["O", "4e", 0, 0.1033, 0.25], ["O", "8f", 0.1103, 0.4453, 0.9752], ["O", "8f", 0.2049, 0.0705, 0.6276]], "starting_structure": "a calculated one from the Open Quantum Materials Database"}, "defect_in_r²SCAN": {"supercell_vectors_Å": [[6.411, -7.301, 0.028], [-7.755, -2.434, 5.341], [-5.068, -7.301, -5.397]], "the_16_nearest_atoms_from_the_guest_by_charge_Å": {"+6": [["O", -0.28, -0.59, -1.53], ["O", 1.51, -0.6, 0.48], ["O", -1.0, -1.24, 0.78], ["O", 0.55, 1.67, -0.46], ["O", -0.04, 0.73, 1.94], ["O", -1.86, 0.93, 0.08], ["Ta", -1.96, 0.18, 2.21], ["Ta", -1.25, -2.59, -0.78], ["Ta", -1.22, 2.72, -0.66], ["O", 0.6, -2.97, -0.54], ["Ta", 1.8, 0.27, 2.51], ["O", 2.39, -1.34, -1.99], ["O", -2.84, -1.39, -1.25], ["O", -1.48, 1.71, -2.58], ["Ta", 2.43, -2.4, -0.47], ["O", 2.73, 1.67, 1.49]], "+5": [["O", -1.51, -0.6, -0.43], ["O", 0.39, -0.64, 1.61], ["O", 1.06, -1.29, -0.72], ["O", -0.55, 1.72, 0.65], ["O", 0.05, 0.72, -1.86], ["O", 1.9, 0.95, -0.01], ["Ta", 1.99, 0.17, -2.09], ["Ta", 1.23, -2.57, 0.81], ["Ta", -1.81, 0.23, -2.46], ["O", -0.61, -2.98, 0.61], ["Ta", 1.24, 2.74, 0.78], ["O", -2.4, -1.34, 2.09], ["O", -2.7, 1.67, -1.44], ["O", 2.91, -1.42, 1.3], ["Ta", -2.47, -2.41, 0.59], ["Ta", -2.36, 2.54, 0.53]], "+4": [["O", -1.57, -0.71, -0.43], ["O", 1.06, -1.32, -0.7], ["O", -0.56, 1.7, 0.68], ["O", 0.38, -0.75, 1.72], ["O", 0.03, 0.69, -1.86], ["O", 1.92, 0.91, 0.05], ["Ta", 1.97, 0.12, -2.06], ["Ta", 1.19, -2.56, 0.86], ["Ta", -1.83, 0.16, -2.35], ["Ta", 1.24, 2.69, 0.83], ["O", -0.62, -3.04, 0.65], ["O", -2.73, 1.64, -1.39], ["Ta", 0.5, 0.15, 3.45], ["Ta", -2.46, -2.4, 0.62], ["Ta", -2.39, 2.52, 0.56], ["O", -2.42, -1.38, 2.14]], "+3": [["O", 0.33, -0.83, 1.71], ["O", 1.02, -1.45, -0.79], ["O", -0.68, 1.7, 0.66], ["O", -1.7, -0.81, -0.51], ["O", -0.04, 0.64, -1.89], ["O", 1.86, 0.85, 0.02], ["Ta", 1.88, 0.03, -2.09], ["Ta", 1.1, -2.58, 0.77], ["Ta", -1.89, 0.04, -2.27], ["Ta", 1.14, 2.64, 0.79], ["O", -0.71, -3.12, 0.64], ["O", 1.4, 1.63, 2.68], ["Ta", 0.42, 0.08, 3.42], ["O", 2.87, -1.54, 1.3], ["Ta", -2.48, 2.46, 0.52], ["O", -2.82, 1.59, -1.44]], "+2": [["O", 1.02, -1.51, -0.73], ["O", -0.72, 1.68, 0.74], ["O", -1.75, -0.83, -0.38], ["O", 0.29, -0.81, 1.8], ["O", -0.08, 0.7, -1.9], ["O", 1.88, 0.85, 0.13], ["Ta", 1.82, 0.03, -1.92], ["Ta", -1.9, 0.06, -2.12], ["Ta", 1.06, -2.54, 0.88], ["Ta", 1.09, 2.6, 0.9], ["O", -0.74, -3.12, 0.75], ["O", 1.36, 1.62, 2.79], ["O", 2.84, -1.53, 1.41], ["O", -2.87, 1.59, -1.32], ["Ta", 0.37, 0.06, 3.52], ["Ta", -2.53, 2.45, 0.64]], "+1": [["O", -0.84, 1.58, 0.79], ["O", 0.97, -1.59, -0.74], ["O", 0.27, -0.88, 1.8], ["O", -1.77, -0.94, -0.36], ["O", -0.08, 0.67, -1.92], ["O", 1.94, 0.71, 0.15], ["Ta", 1.79, -0.05, -1.89], ["Ta", 1.0, 2.4, 0.85], ["Ta", -1.9, -0.02, -2.06], ["Ta", 1.01, -2.6, 0.88], ["O", -0.78, -3.22, 0.78], ["O", 1.33, 1.51, 2.79], ["O", 0.99, 3.29, -0.76], ["O", -2.92, 1.51, -1.31], ["O", 2.82, -1.63, 1.42], ["Ta", 0.33, -0.03, 3.54]], "0": [["O", -0.98, 1.58, 0.66], ["O", 0.89, -1.61, -0.87], ["O", 1.93, 0.67, 0.13], ["O", 0.22, -0.89, 1.86], ["O", -1.83, -0.93, -0.37], ["O", -0.16, 0.71, -1.96], ["Ta", 1.69, -0.05, -1.9], ["Ta", 0.88, 2.31, 0.81], ["Ta", 0.89, -2.48, 0.83], ["Ta", -1.94, -0.02, -2.06], ["O", -0.86, -3.22, 0.73], ["O", 1.27, 1.52, 2.78], ["O", 2.75, -1.63, 1.38], ["O", 0.95, 3.27, -0.78], ["Ta", 0.24, 0.01, 3.55], ["O", -3.0, 1.51, -1.35]]}}}, "notes": {"on all the methods": ["Charges from +6 to 0 were calculated, in a supercell of 70 atoms whose images lie 9.7 Å apart. There, at one mean-value k-point, away from Γ, VASP relaxed 145 defect structures with PBEsol, and then, with r²SCAN, the best at each charge that the defect held. A relaxation stops, often at its first step in the second functional, once it is predicted to gain under 4 meV more in the first or 8 meV in the second (16 after its first step), and that gain is counted. One that runs out of steps may have up to 50 meV left. The size correction (after Kumagai and Oba) uses a static permittivity of 20 to 47 by axis. Of the structures in PBEsol, 84 began from random places, at charges of +6, +5, +4, +3, +2, +1 and 0. Where PBEsol left other forms near the best there, the lowest few were relaxed in r²SCAN too. That stage found no clearly lower state that is counted.", "With r²SCAN, VASP also ran the states that are stable or nearly so in a larger supercell, of 168 atoms whose images lie 12.8 Å apart, but not every run there finished and came to rest. So they all keep the first cell's energies.", "Only its likeliest places and some random ones were calculated, so a lower one may have been missed.", "A guest that takes a host atom's site, and leaves that atom between the others, can count as this defect too, but the search often misses such forms. The values aren't compared with those of the two as separate defects, which may cost less.", "Only the nearest neighbours are listed, so longer bonds may be left out.", "Every value leaves out spin–orbit coupling, which in r²SCAN narrows the host's gap by 0.03 eV (1%).", "The host was relaxed with its symmetry kept. On a coarser k-mesh that both codes took, VASP's gap with the supercell's PAW files differs from our DFT code's in HSE06 by −0.093 eV (−2.0%), and in DD-RSH-CAM by −0.162 eV (−2.9%). The conduction-band bottom is set by our DFT code's gap, so depths below it from VASP's cells would change by as much against VASP's own.", "DD-RSH-CAM's share of exact exchange comes from the electronic permittivity in r²SCAN, and wasn't made self-consistent. Fitted to the screening in the random-phase approximation on r²SCAN's bands, its inverse range is 1.43 Å⁻¹.", "The search can still miss a lower structure. In 91 settled defects of a random sample, twelve further random starting structures at each charge that they held lowered the least energy at some Fermi level by over 0.1 eV in 11, in r²SCAN's first supercell. The median of those falls was 0.4 eV (17% of the gap), and the largest 1.9 eV. Counting unstable charges too, 27 of 424 states fell by over 0.1 eV. This record's values include no such further random structures.", "To scale any error here, 0.1 eV is 2.1% of this crystal's gap in HSE06. The tests and other runs of ours that the methods' notes cite mostly used earlier builds of the programs."], "on r²SCAN": ["Aligned by the mean electrostatic potential, HSE06's valence-band top lies 0.72 eV below r²SCAN's, and its conduction-band bottom 0.39 eV above r²SCAN's, whose gap is 3.63 eV with the supercell's settings. Unless it is said below, a deep level stays put while those edges move, so its depth changes by that edge's shift.", "At a charge of +4, with two unpaired electrons and 89% of the atoms' spin on one Cr, it has 6 O at 1.77 to 2.13 Å. At a charge of +3, with three unpaired electrons and 95% of the atoms' spin on one Cr, it has 6 O at 1.93 to 2.05 Å. At a charge of +5, with one unpaired electron and 79% of the atoms' spin on one Cr, it has 5 O at 1.68 to 1.99 Å. At a charge of +2, with two unpaired electrons and 81% of the atoms' spin on one Cr, it has 6 O at 1.96 to 2.07 Å. At a charge of +6, it has 4 O at 1.66 to 1.82 Å.", "At a charge of +4 the defect can capture an electron from the conduction-band bottom, which frees 3.24 eV. The atoms then move, by 2.9 amu^½ Å in mass-weighted distance, and give 1.08 eV to phonons, so the emission peaks at 2.16 eV. Of that relaxation, 0.25 eV is the correction for the cell's size, mostly for the ions' polarisation beyond it. The motion and its forces are only those within the cell. By the forces that set off that motion, the phonons' mean energy is 73 meV, and so the Huang–Rhys factor is 15. That makes the band 0.66 eV wide at half its height in the cold, and 0.70 eV at 300 K. The two states' parabolas cross 1.1 eV up, which is the classical barrier to capture without light. Any error in HSE06's gap passes into these energies. Stiff modes rule the phonons' mean energy, so the Huang–Rhys factor is a lower bound. This isn't the light of a transition within Cr's own d or f shells, which wasn't calculated. In our tests of an earlier version of this method in GaN, emission peaks were 0.15 to 0.9 eV too low, or 4 to 26% of its gap.", "At a charge of +4 at least one starting structure didn't settle, or moved atoms too far out for this cell, and is left out. Where Cr has a partly filled d or f shell, its levels are less sure, since r²SCAN misplaces such a shell. No run was made at a negative charge, since the search stops where PBEsol shows no level of the defect's own for more electrons, so such a state isn't ruled out. At a charge of +6 the correction for the cell's size is 3.0 eV. It takes the charge as a point, and hasn't been tested here at so high a charge, so what rests on that state is less sure than usual.", "With the Fermi level less than 3.58 eV above the valence-band top its energy is below zero, so it would form until it had pushed the Fermi level back.", "The size correction reaches 3.0 eV, so the energy at a charge of +6, +5 and +4 is less sure. The level (+6/+5) lies inside r²SCAN's own valence band, and would leave the gap if it moved with that edge to HSE06's. By this method, the last hole at a charge of +6 is bound hardly more deeply, if at all, than one that traps itself in the perfect crystal, which gains 0.50 eV with its self-interaction avoided. So it may belong or pass to the host, and that charge may not be stable. The charges +2 and +1 are stable by 0.08 eV at most, which is within this method's error, so they may not all be stable. Its structure at a charge of +1 and 0 isn't described here, and may differ by bonds that are broken or made. In such a compound of Ta, HSE06's gap may be too wide as well as too narrow, and the levels' depths err with it. The edges' error also passes into the formation energies of charged states, and of those with a shallow or localised carrier.", "The chemical potentials rest on energies at 0 K in r²SCAN, by our DFT code, of the elements, the host and any competing phases, each relaxed within its symmetry and searched for lower magnetic states in small cells. Those phases were picked from lists of known and predicted crystals by earlier calculations and learned potentials' estimates, so one may have been missed. Unmeasured cells that seem to be only the host with a little of the guest weren't counted."], "on HSE06": ["Our DFT code then relaxed the perfect cell and ten of the defect's structures in HSE06, on the same lattice. The perfect cell's atoms moved by up to 0.04 Å, which gained 0.10 eV, and the defect's structures were given the same moves beforehand. The valence-band top and the gap of 4.75 eV are HSE06's by our DFT code for the crystal's own cell, whose atoms were relaxed likewise, but on a k-mesh and with its symmetry kept. That widened the gap by 0.01 eV.", "At each structure's end our DFT code searched for a lower electronic state, with the net spin free. The atoms were held in that search, so it can miss a state that is lower only once they have moved. For the states that count it found none more than 0.03 eV lower.", "At a charge of +2 the defect was also relaxed from the structure and spin that it has in DD-RSH-CAM, which gave no clearly lower state that it holds tightly. At a charge of +1 the defect was also relaxed from the structure and spin that it has in DD-RSH-CAM, which gave no clearly lower state that it holds tightly. At a charge of 0 the defect was also relaxed from the structure and spin that it has in DD-RSH-CAM, which gave the state that counts, whose gain on relaxing is from there.", "As the Fermi level rises through the gap, the defect's charge goes from +6 to +5, then +4, then +3, then +2, then 0. (+6/+5) lies 0.03 eV above the valence-band top and 4.72 eV below the conduction-band bottom. (+5/+4) lies 0.60 eV above the valence-band top and 4.15 eV below the conduction-band bottom. (+4/+3) lies 1.17 eV above the valence-band top and 3.58 eV below the conduction-band bottom. (+3/+2) lies 4.22 eV above the valence-band top and 0.53 eV below the conduction-band bottom. (+2/0) lies 4.32 eV above the valence-band top and 0.43 eV below the conduction-band bottom. It takes more than one electron at once, but there the charge +1 lies 0.02 eV higher, so near that a negative U isn't shown. No negative state was found to be stable in the gap.", "Counting from the valence-band top, the study from r²SCAN's energies, in HSE06's gap of 4.74 eV on r²SCAN's structure, has (+6/+5) at 0.62 eV; (+5/+4) at 1.06 eV; (+4/+3) at 1.50 eV; (+3/+2) at 3.99 eV; (+2/+1) at 4.08 eV; (+1/0) at 4.25 eV.", "At a charge of +4, with two unpaired electrons and 89% of the atoms' spin on one Cr, it has 6 O at 1.76 to 2.12 Å. At a charge of +5, with one unpaired electron and 82% of the atoms' spin on one Cr, it has 5 O at 1.65 to 1.97 Å. At a charge of +3, with three unpaired electrons and 90% of the atoms' spin on one Cr, it has 6 O at 1.93 to 2.04 Å. At a charge of +6, it has 4 O at 1.62 to 1.81 Å. At a charge of +2, with two unpaired electrons and 82% of the atoms' spin on one Cr, it has 6 O at 1.95 to 2.07 Å.", "The defect's own relaxation in HSE06 gained 0.19 eV at +6, 0.09 eV at +5, 0.05 eV at +4, 0.02 eV at +3, 0.02 eV at +2, 0.02 eV at +1 and 0.05 eV at 0.", "At a charge of +4 the defect can capture an electron from the conduction-band bottom, which frees 3.58 eV. The atoms then move, by 3.0 amu^½ Å in mass-weighted distance, and give 1.23 eV to phonons, so the emission peaks at 2.35 eV. Of that relaxation, 0.25 eV is the correction for the cell's size, mostly for the ions' polarisation beyond it. The motion and its forces are only those within the cell. By the forces that set off that motion, the phonons' mean energy is 79 meV, and so the Huang–Rhys factor is 16. That makes the band 0.73 eV wide at half its height in the cold, and 0.77 eV at 300 K. The two states' parabolas cross 1.1 eV up, which is the classical barrier to capture without light. Any error in HSE06's gap passes into these energies. Stiff modes rule the phonons' mean energy, so the Huang–Rhys factor is a lower bound. This isn't the light of a transition within Cr's own d or f shells, which wasn't calculated. This hybrid's light, as it's calculated here, wasn't checked against measurement.", "At a charge of +4 at least one starting structure didn't settle, or moved atoms too far out for this cell, and is left out. Where Cr has a partly filled d or f shell, its levels are less sure, since its starting structures and spins come from semilocal functionals, and a hybrid too can misplace such a shell. No run was made at a negative charge, since the search stops where PBEsol shows no level of the defect's own for more electrons, so such a state isn't ruled out. That near the valence-band top, and at so high a charge, (+6/+5) may not lie in the gap at all, given the error of the correction for the cell's size. At a charge of +6 the correction for the cell's size is 1.4 eV. It takes the charge as a point, and hasn't been tested here at so high a charge, so what rests on that state is less sure than usual.", "In the study in r²SCAN, the last hole at a charge of +6 is bound hardly more deeply, if at all, than one that traps itself in the perfect crystal, which gains 0.50 eV with its self-interaction avoided. So it may belong or pass to the host, and that charge may not be stable. In such a compound of Ta, HSE06's gap may be too wide as well as too narrow, and the levels' depths err with it."], "on DD-RSH-CAM": ["Our DFT code then relaxed the perfect cell and ten of the defect's structures in DD-RSH-CAM, on the same lattice. The perfect cell's atoms moved by up to 0.07 Å, which gained 0.39 eV, and the defect's structures were given the same moves beforehand. The valence-band top and the gap of 5.64 eV are DD-RSH-CAM's by our DFT code for the crystal's own cell, whose atoms were relaxed likewise, but on a k-mesh and with its symmetry kept. That widened the gap by 0.02 eV. DD-RSH-CAM's share of exact exchange falls from 100% at short range to 19% at long range, which is the inverse of the crystal's electronic permittivity, and is half way between at 0.3 Å. Where a band edge is made of d levels whose shell isn't full, DD-RSH-CAM's gap can be far too wide: by 1 to 3 eV in the monoxides from MnO to NiO (Liu et al., 2020, J. Phys.: Condens. Matter 32, 015502). In our tests it is 0.7 eV too wide in TiO₂, whose shell is empty, and in LiCoO₂, whose cobalt has no moment, it is 6.5 eV where HSE06 gives 4.2.", "At each structure's end our DFT code searched for a lower electronic state, with the net spin free. The atoms were held in that search, so it can miss a state that is lower only once they have moved. At a charge of 0 the state that counts is that search's, with two unpaired electrons, and lies 2.07 eV below the state with no net spin from which the search began, which is part of its gain on relaxing.", "At a charge of +2 the defect was also relaxed from the structure and spin that it has in HSE06, which gave no clearly lower state that it holds tightly. At a charge of +1 the defect was also relaxed from the structure and spin that it has in HSE06, which gave no clearly lower state that it holds tightly. At a charge of 0 the defect was also relaxed from the structure and spin that it has in HSE06, which gave no clearly lower state that it holds tightly.", "As the Fermi level rises through the gap, the defect's charge goes from +5 to +4, then +3, then 0. (+5/+4) lies 0.92 eV above the valence-band top and 4.72 eV below the conduction-band bottom. (+4/+3) lies 1.10 eV above the valence-band top and 4.55 eV below the conduction-band bottom. (+3/0) lies 4.91 eV above the valence-band top and 0.73 eV below the conduction-band bottom. It takes more than one electron at once (negative U), and there the charge +2 lies 0.04 eV higher and +1 lies 0.20 eV higher. No negative state was found to be stable in the gap.", "Counting from the valence-band top, the study from r²SCAN's energies, in HSE06's gap of 4.7 eV, has (+6/+5) at 0.62 eV; (+5/+4) at 1.06 eV; (+4/+3) at 1.50 eV; (+3/+2) at 3.99 eV; (+2/+1) at 4.08 eV; (+1/0) at 4.25 eV. That puts (+6/+5) 4.12 eV, (+5/+4) 3.68 eV, (+4/+3) 3.24 eV, (+3/+2) 0.75 eV, (+2/+1) 0.66 eV and (+1/0) 0.49 eV below HSE06's conduction-band bottom.", "At a charge of +4, with two unpaired electrons and 89% of the atoms' spin on one Cr, it has 6 O at 1.75 to 2.10 Å. At a charge of +5, with one unpaired electron and 89% of the atoms' spin on one Cr and one O, it has 5 O at 1.73 to 1.94 Å. At a charge of +3, with three unpaired electrons and 91% of the atoms' spin on one Cr, it has 6 O at 1.92 to 2.03 Å. At a charge of 0, with two unpaired electrons and 66% of the atoms' spin on one Cr, it has 5 O at 1.97 to 2.14 Å.", "The defect's own relaxation in DD-RSH-CAM gained 0.58 eV at +6, 0.54 eV at +5, 0.15 eV at +4, 0.06 eV at +3, 0.26 eV at +2, 0.41 eV at +1 and 2.12 eV at 0.", "At a charge of +4 the defect can capture an electron from the conduction-band bottom, which frees 4.55 eV. The atoms then move, by 2.8 amu^½ Å in mass-weighted distance, and give 1.38 eV to phonons, so the emission peaks at 3.16 eV. Of that relaxation, 0.28 eV is the correction for the cell's size, mostly for the ions' polarisation beyond it. The motion and its forces are only those within the cell. By the forces that set off that motion, the phonons' mean energy is 83 meV, and so the Huang–Rhys factor is 17. That makes the band 0.80 eV wide at half its height in the cold, and 0.83 eV at 300 K. The two states' parabolas cross 1.8 eV up, which is the classical barrier to capture without light. Any error in DD-RSH-CAM's gap passes into these energies. Stiff modes rule the phonons' mean energy, so the Huang–Rhys factor is a lower bound. This isn't the light of a transition within Cr's own d or f shells, which wasn't calculated. This hybrid's light, as it's calculated here, wasn't checked against measurement.", "At a charge of +4 at least one starting structure didn't settle, or moved atoms too far out for this cell, and is left out. Where Cr has a partly filled d or f shell, its levels are less sure, since its starting structures and spins come from semilocal functionals, and a hybrid too can misplace such a shell. No run was made at a negative charge, since the search stops where PBEsol shows no level of the defect's own for more electrons, so such a state isn't ruled out. At a charge of +5 the correction for the cell's size is 1.0 eV. It takes the charge as a point, and hasn't been tested here at so high a charge, so what rests on that state is less sure than usual.", "The charge +4 is stable by only 0.09 eV, which is within this method's error, so it may not be stable at all.", "The search can miss holes that are trapped on separate anions, and the hybrid was given a further start for them only where its notes say so, on one choice of atoms. So a state with several holes may lie lower than any here, by some tenths of an eV or more, which would move or add levels on the valence band's side."]}, "run_times": ["HSE06 single point, with a search for lower states, in our DFT code, 2 runs (70 to 71 atoms): 444 to 534 s each on 8 vCPUs (AMD EPYC).", "HSE06 relaxation, with a search for lower states, in our DFT code (70 atoms): 16 s on one H200.", "HSE06 band edges of the host in our DFT code (14 atoms): 24 s on 16 vCPUs (AMD EPYC).", "HSE06 relaxation of the host's own cell in our DFT code (14 atoms): 191 s on 8 vCPUs (Intel Xeon).", "HSE06 band edges of the host in our DFT code (14 atoms): 157 s on 8 vCPUs (Intel Xeon).", "HSE06 relaxation, with a search for lower states, in our DFT code, 10 runs (71 atoms): 1,145 to 5,118 s each on 8 vCPUs (AMD EPYC, Intel Xeon).", "DD-RSH-CAM single point, with a search for lower states, in our DFT code, 2 runs (70 to 71 atoms): 620 to 842 s each on 8 vCPUs (AMD EPYC).", "DD-RSH-CAM relaxation, with a search for lower states, in our DFT code, 11 runs (70 to 71 atoms): 625 to 7,872 s each on 8 vCPUs (AMD EPYC, Intel Xeon).", "DD-RSH-CAM band edges of the host in our DFT code (14 atoms): 86 s on 16 vCPUs (AMD EPYC).", "DD-RSH-CAM relaxation of the host's own cell in our DFT code (14 atoms): 487 s on 8 vCPUs (Intel Xeon).", "DD-RSH-CAM band edges of the host in our DFT code (14 atoms): 159 s on 8 vCPUs (AMD EPYC).", "HSE06 single point of a reference in our DFT code (2 atoms): 29 s on 8 vCPUs (AMD EPYC).", "r²SCAN single point, with a search for lower states, in our DFT code, 8 runs (70 to 71 atoms): 41 to 436 s each on 8 vCPUs (AMD EPYC, Intel Xeon).", "r²SCAN single point of a reference in our DFT code (2 atoms): 8 s on 8 vCPUs (AMD EPYC).", "G₀W₀ of the host in our DFT code (14 atoms): 18 s on 16 vCPUs (AMD EPYC).", "G₀W₀ of a doped supercell in our DFT code, 2 runs (71 atoms): 144 to 150 s each on 16 vCPUs (Intel Xeon)."]}